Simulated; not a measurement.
{"film": "amorphous In–Zn oxide (In:Zn = 2:1)", "defect": "one added H", "method": "Plane-wave PAW DFT in VASP 6.6.1, with the potentials In_d, Ga_d_GW, Zn, O and H, at 450 eV, in a periodic amorphous cell of about 72 metal atoms, made self-consistent at the one k-point (¼, ¼, ¼). Each run begins with a rough one in PBEsol, which in a charged cell gives a BRMIX warning, as it starts from neutral atoms. Every run is a single point at a structure that r²SCAN relaxed in our DFT code, in a cell that a learned potential had quenched. A defect's structure is a minimum from a search about one site. It needn't be the lowest there, nor its charge the stable one. The cell has one defect for about 100 O, and a uniform background cancels any charge. Its O are matched to the perfect film's by the least movement, which also names any vacant site, and a distance from the defect is from the nearest of that site and its H. r²SCAN and LAK are meta-GGAs, and HSE06 is a screened hybrid. A quadrupole coupling, as NMR sees it, is C_Q = eQV_zz/h, where V_zz is the largest principal value in size of the electric field gradient at the nucleus, with the atoms at rest and no spin. η is that tensor's asymmetry, from 0 to 1, and near 1 the sign of C_Q means little. Q is 2.85783 for ²H, −25.58 for ¹⁷O, 772 for ¹¹⁵In, 107 for ⁷¹Ga and 122 for ⁶⁷Zn, in mb (Pyykkö, Mol. Phys. 116, 1328, 2018), the last good to 8%. The cores are frozen, so their polarisation is left out. The atoms described are any H, any hydroxyl's O, the nearest metal to any H on metal and, where electrons are trapped, the nearby metal or pair of metals whose spheres gain most s electrons in r²SCAN. Beside an H, those must also match the metals that hold the electrons in our DFT code. If that leaves no O or no metal, the most changed one is added, which is that within 4 Å whose 1s level the defect moves most, up or down. In, Ga and Zn count as bonded to O within 2.65, 2.35 and 2.5 Å, and to H within 2.45, 2.2 and 2.25, and H to O within 1.3.", "film's_making": "The film is modelled by 8 cubic, periodic and stoichiometric cells of 168 atoms, with no surface and no hydrogen of their own. A learned potential cooled each from a melt, at 30 K/ps from 1,900 to 700 K, at no pressure. Most compositions were cooled more slowly, but those like this one then tend to crystallise. r²SCAN relaxed the cells to zero pressure, though a cube keeps a shear stress of about 1 GPa, and aged them: it put a vacancy (neutral, and +2) or a proton at each O, or a hydride beside each metal atom, relaxed, undid that and relaxed again, and kept any form that was over 0.04 eV lower with no O–O or metal–metal bond. A wider search can still find lower ones. A sputtered or ALD film isn't made so, and its structure may differ.", "known_errors": "Against PySCF's r²SCAN with all electrons in 11 small molecules, the gradients at In, Ga and Zn were on average 10 to 12% too small with the usual potentials, and 2 to 4% with semicore ones, which free the next s and p shells. With either they were about 4% too small at O, and 3% too large at H. In four cells of amorphous InGaZnO₄, semicore potentials raised In's by 10%, Ga's by 9% and Zn's by 4%. No value here is corrected for that. In five defects' cells with the usual potentials, a cutoff of 600 eV or four k-points moved an element's in r²SCAN by under 1% on average. No larger cell was tried, and no second code has repeated a film.", "lab_check": "Against seven measured couplings of Zn, Ga and O in crystalline oxides and hydroxides, r²SCAN's median miss was 20%, which misses our bar of 15%, LAK's 20% and HSE06's 18%. r²SCAN's were 20 to 26% too small at three Ga, 43% at the one Zn, and up to 17% too large at three O. With semicore potentials, which we tried afterwards, its median miss was 18%. We found none at In or H, or in a film.", "series": "Quadrupole couplings: added H atoms in amorphous In–Zn oxide (In:Zn = 2:1)", "cell": {"name": "cell 5, site 150", "atoms_with_no_defect": "In48 Zn24 O96", "side_Å": 12.98, "film's_density_g/cm³": 6.48}, "charge": "+1", "hydrogen_is": "a hydroxyl", "atoms_within_4_Å_of_the_defect_or_described_below,_by_their_numbers_in_this_cell,_xyz_in_Å": "H 168: 0.00 0.00 0.00; O 150: -0.68 -0.51 0.47; O 151: 0.84 2.04 -0.52; O 97: 1.86 0.03 1.66; In 34: 0.83 1.91 1.52; In 46: 0.46 -1.44 2.12; In 36: -1.63 -1.20 -1.67; O 89: 0.28 -0.96 -2.47; In 19: -2.49 0.80 0.65; O 165: -2.18 0.85 -1.42; Zn 59: 1.67 -1.75 -1.44; O 75: 1.05 -2.69 0.31; O 93: -1.28 2.05 1.93; O 140: 3.09 -0.30 -1.17; O 138: -3.19 -1.38 0.00; In 15: 2.73 1.78 -1.45; O 81: -0.37 -0.39 3.75; In 12: 3.70 -0.51 0.90; O 86: -1.51 -3.36 -1.37", "about_this_form": ["A wider search in r²SCAN has since found a lower form at this site and charge.", "The film doesn't go back once this defect is undone, so its changes include a lasting rearrangement."], "nuclei": [{"nucleus": "²H of atom 168", "is": "a hydroxyl's H", "neighbours_(and_how_many_O_each_metal_has)": "nearest O at 0.975 and 2.27 Å; its O has In at 2.21 Å (5 O), In at 2.25 Å (6 O), In at 2.45 Å (6 O)", "C_Q_MHz": {"r²SCAN": 0.27, "LAK": 0.269, "HSE06": 0.271}, "η": {"r²SCAN": 0.03, "LAK": 0.03, "HSE06": 0.03}}, {"nucleus": "¹⁷O of atom 150", "is": "a hydroxyl's O", "neighbours_(and_how_many_O_each_metal_has)": "In at 2.21 Å (5 O), In at 2.25 Å (6 O), In at 2.45 Å (6 O); H at 0.975 Å", "from_the_defect_Å": 0.98, "in_the_perfect_film": "In at 2.03 Å (5 O), In at 2.15 Å (6 O), In at 2.18 Å (6 O)", "moved_from_there_Å": 1.62, "in_the_perfect_film_in_r²SCAN": {"C_Q_MHz": 2.6, "η": 0.69}, "C_Q_MHz": {"r²SCAN": -6.36, "LAK": -6.72, "HSE06": -6.29}, "η": {"r²SCAN": 0.33, "LAK": 0.28, "HSE06": 0.37}}, {"nucleus": "¹¹⁵In of atom 46", "is": "the most changed metal within 4 Å", "neighbours": "O at 2.09, 2.12, 2.15, 2.21 and 2.28 Å; nearest metal Zn at 3.25 Å", "from_the_defect_Å": 2.61, "in_the_perfect_film": "O at 2.03, 2.05, 2.13, 2.14 and 2.41 Å; nearest metal In at 3.09 Å", "moved_from_there_Å": 0.12, "in_the_perfect_film_in_r²SCAN": {"C_Q_MHz": -208, "η": 0.33}, "C_Q_MHz": {"r²SCAN": 143, "LAK": 141, "HSE06": 153}, "η": {"r²SCAN": 0.48, "LAK": 0.49, "HSE06": 0.49}}], "other_atoms_within_4_Å": {"columns": "the atom (and its neighbours), its distance from the defect in Å, C_Q in MHz in the perfect film in r²SCAN, the same here in r²SCAN, LAK and HSE06, and η here in r²SCAN", "rows": ["O 151 (In2Zn) 2.27 4.26 -4.02 -3.83 -4.24 0.69", "O 97 (In3) 2.50 5.54 4.98 4.68 5.23 0.46", "In 34 (4 O) 2.57 -380 -396 -393 -423 1.00", "In 36 (6 O, was 5 O) 2.63 166 112 111 117 0.53", "O 89 (In2Zn) 2.66 5.67 5.21 4.81 5.48 0.52", "In 19 (6 O, was 5 O) 2.70 376 261 257 273 0.41", "O 165 (In3) 2.74 5.99 4.93 4.57 5.20 0.30", "Zn 59 (4 O) 2.82 -12.8 -11.6 -11.7 -12.0 0.34", "O 75 (In2Zn2) 2.90 -2.48 -3.48 -3.36 -3.63 0.19", "O 93 (In4) 3.10 2.51 2.25 2.15 2.31 0.40", "O 140 (In3Zn) 3.32 -2.21 -2.25 -2.09 -2.35 0.68", "O 138 (In4Zn) 3.48 2.53 -1.84 -1.76 -1.92 0.42", "In 15 (5 O) 3.56 187 170 168 180 0.75", "O 81 (In4) 3.79 -2.30 -3.12 -2.96 -3.29 0.17", "In 12 (5 O) 3.85 -154 189 187 198 0.81", "O 86 (In3Zn) 3.93 -3.47 4.04 3.77 4.27 0.79"]}, "run_times": ["r²SCAN ground state, with core levels and field gradients, in VASP, 2 runs (168 to 169 atoms): 703 to 785 s each on 16 vCPUs (AMD EPYC, Intel Xeon).", "LAK ground state, with core levels and field gradients, in VASP (169 atoms): 681 s on 16 vCPUs (Intel Xeon).", "HSE06 ground state, with core levels and field gradients, in VASP (169 atoms): 2,897 s on 16 vCPUs (AMD EPYC)."]}